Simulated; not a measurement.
{"material": "amorphous Ge₃₉Sb₂₃Te₂₈Se₁₀", "family": "selector and phase-change alloys", "design": {"base": "Ge", "second": "Sb", "second_percent": 23, "third": "Se", "third_percent": 10, "fourth": "Te", "fourth_percent": 28}, "nominal_atomic_percent": {"Ge": 39.0, "Sb": 23.0, "Se": 10.0, "Te": 28.0}, "method": "One cell of this glass, which learned potentials quenched from the melt and DFT then relaxed. One cell's values scatter about the glass's. The melts were cooled under a load, which was chosen to bring six trial glasses near their measured densities. So fast a quench leaves more disorder than a real glass has, and the composition may really crystallise or unmix. VASP then calculated the cells in r²SCAN+rVV10 at one k-point, without spin. A cell counts as relaxed if no force is over 0.15 eV/Å. A learned potential proposes how the ions follow a strain or a field, and directions in which it slides are pinned. That can leave one cell's modulus a fifth too high. The moduli are Voigt's averages, an upper bound. Neighbours are counted within 0.4 Å of the sum of their covalent radii but not across four-membered rings, and their means are over the atoms. The mean bond length averages each kind of bond's median. The formation energy is from the elements' crystals and molecules, whose runs had their own cutoff and k-meshes, with no correction. The electrons' responses are plain r²SCAN's. The spectrum is of independent electrons on a finer mesh, with the empty bands raised by HSE06's shift. Tauc's line is fitted where α is 100,000 to 400,000 per cm. The index is at 1550 nm, from that spectrum alone. The index leaves out the defects' absorption, below the Tauc gap or under 0.25 eV in r²SCAN. A nearly gapless cell's index can be a fifth from the others'.", "check_against_measurements": {"summary": "Against measurements on chalcogenide films and glasses, this method's mean error, and its root-mean-square error in a change, were: density 3% low and 4% (32 cases, and 1 with no value); Young's modulus 14% low and 20% (32 cases); index 7% high and 11% (18 cases); dielectric constant κ 4% high and 24% (8 cases, and 2 with no value); Tauc gap 22% low and 29% (27 cases). Over amorphous materials of all sorts, they were 1% high and 2% for 50 bond lengths, and 1% high and 13% for 53 coordination numbers. Between like materials the Tauc gap did no better than predicting no change. There were too few cases to judge dielectric constant κ. No formation energy or thermal conductivity was compared.", "properties": {"density": {"bar": "met", "least_change_taken_as_resolved": "10%"}, "Young's modulus": {"bar": "missed, with an error in a change of 20%, against a bar of 13% and 44% for predicting no change", "least_change_taken_as_resolved": "22%"}, "refractive index": {"bar": "missed, with an error in a change of 11%, against a bar of 3.5% and 22% for predicting no change", "least_change_taken_as_resolved": "13%"}, "mean bond length": {"bar": "missed, with an error in a change of 2.7% among films, against a bar of 2% and 22% for predicting no change", "least_change_taken_as_resolved": "4%"}, "mean coordination number": {"bar": "missed, with an error in a change of 13% (15% among films), against a bar of 10% and 69% for predicting no change", "least_change_taken_as_resolved": "17%"}}, "failed": {"Tauc gap, between like materials": "an error in a change of 29%, against a bar of 9% and 24% for predicting no change"}}, "atoms_in_the_cell": {"Ge": 38, "Sb": 22, "Se": 10, "Te": 27}, "density_g_per_cm3": 5.685, "youngs_modulus_gpa": 34.279, "mean_coordination": 3.134, "mean_bond_length_angstrom": 2.702, "formation_energy_ev_per_atom": 0.051, "bulk_modulus_gpa": 25.551, "shear_modulus_gpa": 13.428, "failures": [], "structure_from_the_learned_potential": {"cubic_cell_side_angstrom": 14.117, "positions_angstrom": {"Ge": [[8.901, 6.026, 10.613], [3.424, 6.247, 6.018], [3.469, 4.303, 0.207], [7.408, 10.345, 1.485], [10.453, 7.492, 1.139], [4.444, 10.771, 9.162], [11.968, 5.537, 0.83], [8.986, 0.312, 7.956], [8.288, 10.843, 8.41], [1.197, 4.009, 1.605], [9.935, 10.536, 12.253], [7.777, 12.96, 4.889], [1.473, 8.152, 10.718], [7.856, 5.006, 0.902], [12.879, 6.045, 12.456], [13.864, 3.711, 9.298], [9.993, 2.86, 4.816], [13.547, 9.582, 10.355], [4.008, 2.922, 10.887], [2.473, 0.787, 2.283], [11.452, 11.727, 1.326], [5.258, 11.676, 1.356], [2.798, 6.893, 3.696], [6.637, 7.39, 9.346], [10.702, 1.972, 0.705], [11.779, 3.34, 7.974], [5.88, 4.785, 13.433], [6.522, 9.08, 5.051], [10.046, 4.241, 14.102], [3.019, 6.29, 9.782], [4.457, 5.04, 2.93], [11.563, 1.186, 11.313], [10.047, 2.173, 9.351], [13.1, 12.198, 13.554], [11.0, 5.508, 7.172], [2.585, 4.697, 11.983], [10.866, 6.877, 9.172], [6.52, 8.957, 13.466]], "Sb": [[10.968, 4.964, 3.382], [6.15, 1.023, 0.066], [13.345, 1.817, 1.432], [8.564, 5.05, 6.226], [13.339, 13.345, 7.493], [4.248, 0.99, 7.179], [0.696, 11.893, 10.789], [12.563, 6.451, 5.277], [1.596, 11.703, 8.016], [3.438, 12.624, 5.575], [9.19, 1.19, 2.81], [6.526, 2.714, 11.824], [8.645, 6.707, 2.931], [12.227, 10.417, 6.653], [13.926, 1.057, 12.865], [4.517, 3.926, 8.497], [10.661, 8.623, 4.867], [14.02, 11.695, 3.683], [2.599, 0.601, 11.037], [3.422, 9.7, 1.17], [11.062, 9.569, 9.182], [0.113, 3.719, 11.948]], "Se": [[10.017, 0.494, 13.038], [6.761, 9.768, 10.156], [8.292, 10.379, 3.734], [11.716, 13.025, 3.295], [5.375, 5.112, 5.296], [13.132, 6.289, 9.894], [3.611, 1.817, 0.13], [9.874, 12.877, 6.332], [10.36, 4.302, 11.724], [9.232, 11.781, 0.398]], "Te": [[11.964, 12.889, 10.068], [1.205, 7.199, 13.128], [12.056, 9.282, 2.307], [8.338, 7.99, 6.886], [2.522, 3.156, 3.786], [0.992, 14.043, 4.825], [4.863, 13.677, 9.565], [1.106, 1.216, 8.651], [6.184, 11.38, 6.584], [12.382, 2.16, 5.729], [5.314, 12.657, 13.043], [12.484, 9.59, 12.872], [1.11, 12.038, 1.077], [1.776, 4.82, 7.719], [9.063, 8.019, 13.017], [5.634, 7.84, 1.68], [3.082, 10.166, 11.532], [0.616, 9.158, 7.207], [8.211, 13.01, 9.991], [5.284, 6.864, 11.891], [7.016, 3.094, 2.52], [2.82, 9.557, 3.934], [4.881, 13.693, 3.114], [4.252, 8.047, 7.835], [7.94, 3.983, 8.836], [0.549, 6.422, 2.514], [6.999, 1.259, 6.351]]}}, "structure_relaxed_by_dft": {"cubic_cell_side_angstrom": 14.138, "positions_angstrom": {"Ge": [[8.679, 5.803, 10.669], [3.393, 6.374, 6.126], [3.525, 4.202, 0.407], [7.546, 10.543, 1.452], [10.491, 7.398, 1.126], [4.607, 10.736, 9.382], [12.114, 5.391, 0.83], [8.866, 0.144, 7.885], [8.346, 10.581, 8.393], [1.467, 3.906, 1.92], [10.083, 10.505, 12.092], [7.795, 12.882, 4.803], [1.813, 8.254, 10.98], [7.876, 4.911, 0.937], [12.837, 6.699, 12.671], [13.951, 4.18, 9.554], [10.26, 2.784, 4.833], [13.806, 9.343, 10.016], [3.632, 2.749, 10.951], [2.682, 0.824, 2.32], [11.421, 11.766, 1.438], [5.339, 11.754, 1.33], [3.117, 6.998, 3.728], [6.297, 7.367, 8.71], [10.426, 1.69, 0.609], [11.999, 3.468, 8.07], [5.821, 4.692, 13.515], [6.375, 9.082, 4.99], [10.097, 4.093, 0.148], [3.169, 6.118, 10.711], [4.937, 4.947, 3.37], [10.7, 1.88, 11.279], [10.05, 2.134, 8.859], [12.939, 12.616, 13.723], [11.029, 5.551, 7.235], [2.432, 4.407, 12.346], [10.598, 6.884, 9.238], [6.663, 9.092, 13.678]], "Sb": [[10.972, 4.995, 3.381], [6.261, 1.094, 14.044], [12.981, 1.046, 0.74], [8.706, 4.829, 6.201], [13.586, 13.322, 7.248], [4.15, 1.0, 7.274], [0.36, 11.89, 10.785], [12.69, 6.376, 5.306], [1.699, 11.632, 8.088], [3.484, 12.643, 5.785], [9.293, 1.038, 2.932], [6.255, 2.73, 11.695], [8.604, 6.691, 2.899], [12.089, 10.429, 6.721], [13.298, 1.229, 12.034], [4.024, 4.371, 8.807], [10.85, 8.579, 4.847], [0.063, 11.75, 3.559], [2.454, 0.287, 10.846], [3.411, 9.828, 1.146], [10.962, 9.58, 9.311], [13.97, 3.977, 12.301]], "Se": [[9.358, 0.647, 12.817], [6.842, 9.472, 10.067], [8.307, 10.306, 3.71], [11.825, 13.021, 3.444], [5.579, 5.414, 5.683], [12.972, 6.518, 10.023], [3.654, 1.717, 0.093], [9.935, 12.958, 6.241], [10.409, 4.269, 11.857], [9.207, 12.075, 0.528]], "Te": [[12.027, 12.817, 9.693], [1.2, 7.456, 13.386], [12.137, 9.264, 2.203], [8.276, 7.889, 6.775], [3.025, 3.054, 4.031], [1.152, 14.104, 4.736], [4.971, 13.674, 9.639], [1.181, 1.23, 8.475], [6.248, 11.408, 6.569], [12.719, 2.341, 5.8], [5.578, 12.705, 12.985], [12.556, 9.615, 12.74], [1.136, 12.196, 0.948], [1.558, 4.87, 7.457], [9.116, 8.04, 13.019], [5.44, 7.706, 1.519], [3.311, 10.299, 11.764], [0.453, 9.158, 7.217], [8.328, 12.819, 9.965], [5.468, 6.752, 11.894], [7.148, 3.045, 2.682], [3.134, 9.741, 3.974], [5.033, 13.738, 3.034], [4.073, 8.502, 7.508], [7.925, 3.797, 8.808], [0.839, 6.414, 2.635], [6.964, 1.186, 6.355]]}}, "run_times": ["melt and quench on a learned NEP in LAMMPS, and an anneal on PET-MAD-S 1.6, 6 runs (97 to 103 atoms): 966 to 1,457 s each on 4 vCPUs (AMD EPYC).", "r²SCAN+rVV10 relaxation in VASP, 6 runs (97 to 103 atoms): 624 to 1,998 s each on 16 vCPUs (AMD EPYC).", "r²SCAN response to a field in VASP, 3 runs (97 to 103 atoms): 1,772 to 3,553 s each on 16 vCPUs (AMD EPYC, Intel Xeon).", "r²SCAN+rVV10 force constants in VASP, 3 runs (97 to 103 atoms): 546 to 667 s each on 16 vCPUs (AMD EPYC).", "r²SCAN+rVV10 elastic constants in VASP, 6 runs (97 to 103 atoms): 851 to 1,998 s each on 16 vCPUs (AMD EPYC, Intel Xeon).", "HSE06 levels in VASP, 4 runs (97 to 103 atoms): 135 to 308 s each on 16 vCPUs (AMD EPYC, Intel Xeon).", "r²SCAN optical spectrum in VASP, 4 runs (97 to 103 atoms): 403 to 2,304 s each on 16 vCPUs (AMD EPYC).", "r²SCAN response to a field in VASP, with no result: 71 s on 16 vCPUs (Intel Xeon)."]}